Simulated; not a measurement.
{"formula": "RbFe2F6", "space_group": "Pnma", "property": "phonon spectrum", "method": {"name": "harmonic phonons by finite displacements in r²SCAN+U", "program": "The DFT code for the forces and phonopy 4.13 for the interpolation, with our own scripts for the force constants and sums", "known_error": "In our tests of r²SCAN on magnetic insulators, mostly with a U, the highest optical frequency at Γ, without any longitudinal shift, was typically 1% from the measured one and at worst 35% (17 crystals), and the entropy, which lacks the spins' part, up to 22% too low (4)."}, "notes": ["The force constants are from frozen waves at 8 distinct wavevectors, on a superlattice that is at least 13 Å across.", "Its magnetic state has less symmetry than its space group, as has any distortion that comes with it, which can split modes, and where it makes two kinds of one named point, the softer is listed.", "The LO–TO splitting is from Born charges and ε∞ found by perturbation theory with PBEsol+U, on the crystal as relaxed in PBEsol+U, with a U of 3.5 eV on Fe, so the longitudinal modes and the highest frequency are less sure than the rest.", "The sums over the modes are given whether or not the crystal survives to each temperature, and leave out anharmonicity, thermal expansion and the spins' part.", "An instability between the calculated wavevectors could be missed, as could a weak one to a uniform strain.", "The Debye temperature is that of a Debye spectrum with the same mean frequency, and can lie far from the usual one, which rests on the sound waves.", "The dispersion's lines are in the reciprocal axes of the conventional cell, and run from Γ up to the wave that doubles the primitive cell. A point with * is interpolated, which is least sure for the lowest branches, and can make a real mode imaginary. At ζ = 0 the longitudinal modes have their shift for that direction. Only the lowest and the highest modes are listed, and … stands for the rest.", "Wavevectors q are in the reciprocal axes of the conventional cell.", "The remaining notes are on the crystal's structure and ground state.", "In our tests on five chlorides and bromides, the gap in r²SCAN with a U was up to 1.5 eV too narrow. We have tested no fluoride, whose gap may be several eV too narrow.", "r²SCAN+U can choose the wrong magnetic order, or give one to a crystal that really has none."], "structure": {"cell": {"a": 6.973, "b": 7.469, "c": 10.166}, "sites": [["Rb", "4c", 0.0061, 0.25, 0.3786], ["Fe", "4a", 0, 0, 0], ["Fe", "4c", 0.2005, 0.25, 0.7299], ["F", "4c", 0.0682, 0.25, 0.0343], ["F", "4c", 0.4309, 0.25, 0.8404], ["F", "8d", 0.1212, 0.0094, 0.8302], ["F", "8d", 0.2429, 0.5644, 0.0776]], "relaxed_in": "r²SCAN+U (U = 2.5 eV on Fe)", "starting_structure": "a measured one from the Crystallography Open Database"}, "values": {"has_imaginary_modes": false, "highest_frequency_cm-1": 581, "optical_frequencies_at_gamma_cm-1": [41, 49, 51, 52, 56, 56, 57, 58, 66, 68, 70, 75, 76, 76, 78, 79, 84, 96, 103, 106, 107, 107, 115, 115, 117, 122, 123, 126, 126, 129, 136, 142, 142, 155, 155, 159, 160, 165, 167, 175, 177, 178, 180, 188, 191, 198, 200, 202, 206, 210, 211, 213, 215, 217, 225, 245, 246, 248, 252, 260, 264, 265, 268, 268, 276, 277, 285, 287, 288, 293, 300, 302, 303, 311, 321, 325, 334, 366, 372, 374, 382, 398, 402, 402, 407, 413, 418, 428, 452, 455, 459, 464, 475, 489, 492, 495, 496, 502, 503, 511, 519, 548, 558, 567, 572], "frequencies_at_zone_boundary_cm-1": {"q = (0, 0, 1/2)": [34, 34, 37, 37, 54, 54, 54, 54, 62, 62, 64, 64, 66, 66, 73, 73, 75, 75, 77, 77, 102, 102, 103, 103, 111, 111, 111, 111, 122, 122, 123, 123, 135, 135, 145, 145, 158, 158, 168, 168, 170, 170, 171, 171, 182, 182, 193, 193, 196, 196, 200, 200, 209, 209, 220, 220, 229, 229, 244, 244, 247, 247, 261, 261, 268, 268, 273, 273, 276, 276, 291, 291, 302, 302, 310, 310, 313, 313, 326, 326, 369, 369, 390, 390, 390, 390, 412, 412, 414, 414, 435, 435, 467, 467, 470, 470, 490, 490, 497, 497, 514, 514, 532, 532, 560, 560, 569, 569], "q = (1/2, 0, 0)": [41, 41, 48, 48, 50, 50, 54, 54, 58, 58, 60, 60, 74, 74, 77, 77, 84, 84, 88, 88, 92, 92, 103, 103, 106, 106, 112, 112, 114, 114, 115, 115, 135, 135, 156, 156, 157, 157, 168, 168, 170, 170, 171, 171, 171, 171, 187, 187, 197, 197, 206, 206, 215, 215, 217, 217, 223, 223, 242, 242, 262, 262, 265, 265, 267, 267, 274, 274, 277, 277, 294, 294, 301, 301, 307, 307, 316, 316, 321, 321, 357, 357, 391, 391, 396, 396, 406, 406, 412, 412, 441, 441, 454, 454, 472, 472, 490, 490, 497, 497, 512, 512, 541, 541, 563, 563, 571, 571], "q = (0, 1/2, 0)": [42, 42, 48, 48, 57, 57, 58, 58, 60, 60, 65, 65, 72, 72, 75, 75, 79, 79, 84, 84, 94, 94, 98, 98, 102, 102, 114, 114, 118, 118, 130, 130, 137, 137, 145, 145, 153, 153, 163, 163, 173, 173, 174, 174, 178, 178, 203, 203, 204, 204, 213, 213, 217, 217, 219, 219, 232, 232, 248, 248, 254, 254, 255, 255, 265, 265, 266, 266, 281, 281, 292, 292, 304, 304, 316, 316, 317, 317, 331, 331, 364, 364, 374, 374, 379, 379, 399, 399, 431, 431, 450, 450, 455, 455, 460, 460, 472, 472, 485, 485, 533, 533, 534, 534, 566, 566, 577, 577], "q = (0, 1/2, 1/2)": [44, 44, 50, 50, 53, 53, 54, 54, 60, 60, 65, 65, 68, 68, 75, 75, 79, 79, 86, 86, 94, 94, 105, 105, 108, 108, 111, 111, 124, 124, 127, 127, 135, 135, 150, 150, 150, 150, 160, 160, 162, 162, 170, 170, 191, 191, 194, 194, 203, 203, 209, 209, 222, 222, 230, 230, 234, 234, 245, 245, 246, 246, 257, 257, 267, 267, 276, 276, 282, 282, 285, 285, 306, 306, 307, 307, 320, 320, 338, 338, 348, 348, 367, 367, 395, 395, 404, 404, 431, 431, 438, 438, 440, 440, 462, 462, 490, 490, 495, 495, 531, 531, 533, 533, 568, 568, 573, 573], "q = (1/2, 0, 1/2)": [44, 44, 47, 47, 51, 51, 53, 53, 59, 59, 61, 61, 70, 70, 76, 76, 87, 87, 90, 90, 97, 97, 99, 99, 103, 103, 109, 109, 116, 116, 117, 117, 139, 139, 148, 148, 163, 163, 167, 167, 170, 170, 172, 172, 173, 173, 183, 183, 200, 200, 200, 200, 210, 210, 214, 214, 226, 226, 252, 252, 260, 260, 264, 264, 264, 264, 270, 270, 285, 285, 290, 290, 302, 302, 304, 304, 319, 319, 329, 329, 350, 350, 386, 386, 399, 399, 407, 407, 422, 422, 440, 440, 459, 459, 480, 480, 483, 483, 493, 493, 501, 501, 523, 523, 568, 568, 581, 581], "q = (1/2, 1/2, 0)": [46, 46, 46, 46, 53, 53, 53, 53, 60, 60, 60, 60, 66, 66, 66, 66, 90, 90, 90, 90, 100, 100, 100, 100, 114, 114, 114, 114, 125, 125, 125, 125, 145, 145, 145, 145, 147, 147, 147, 147, 159, 159, 159, 159, 197, 197, 197, 197, 213, 213, 213, 213, 224, 224, 224, 224, 239, 239, 239, 239, 254, 254, 254, 254, 267, 267, 267, 267, 289, 289, 289, 289, 303, 303, 303, 303, 333, 333, 333, 333, 350, 350, 350, 350, 398, 398, 398, 398, 430, 430, 430, 430, 449, 449, 449, 449, 496, 496, 496, 496, 541, 541, 541, 541, 568, 568, 568, 568], "q = (1/2, 1/2, 1/2)": [48, 48, 48, 48, 54, 54, 54, 54, 65, 65, 66, 66, 67, 67, 67, 67, 82, 82, 82, 82, 102, 102, 102, 102, 113, 113, 113, 113, 121, 121, 122, 122, 144, 144, 145, 145, 149, 149, 149, 149, 166, 166, 167, 167, 194, 194, 194, 194, 206, 206, 206, 206, 230, 230, 230, 230, 239, 239, 241, 241, 254, 254, 254, 254, 265, 265, 265, 265, 288, 288, 289, 289, 311, 311, 311, 311, 319, 319, 320, 320, 357, 357, 358, 358, 399, 399, 400, 400, 429, 429, 429, 429, 461, 461, 462, 462, 475, 475, 477, 477, 546, 546, 548, 548, 568, 568, 569, 569]}, "dispersion_cm-1": {"(ζ, 0, 0)": {"ζ = 0": [0, 0, 0, 41, 49, 51, 52, 56, 56, 58, 66, 66, 68, 70, 75, 76, 78, "…", 548, 550, 566, 567, 572], "ζ = 1/4*": [26, 27, 42, 44, 50, 52, 53, 54, 55, 57, 62, 64, 65, 70, 76, "…", 549, 555, 566, 568, 572], "ζ = 1/2": [41, 41, 48, 48, 50, 50, 54, 54, 58, 58, 60, 60, 74, 74, 77, 77, 84, 84, 88, 88, 92, 92, 103, 103, 106, 106, 112, 112, 114, 114, "…", 497, 497, 512, 512, 541, 541, 563, 563, 571, 571]}, "(0, ζ, 0)": {"ζ = 0": [0, 0, 0, 41, 49, 51, 56, 56, 57, 58, 66, 67, 68, 70, 75, 76, 76, "…", 548, 558, 559, 567, 572], "ζ = 1/4*": [26, 30, 45, 45, 52, 52, 56, 57, 57, 59, 66, 67, 70, 75, 76, 76, "…", 544, 550, 568, 570, 576], "ζ = 1/2": [42, 42, 48, 48, 57, 57, 58, 58, 60, 60, 65, 65, 72, 72, 75, 75, 79, 79, 84, 84, 94, 94, 98, 98, 102, 102, 114, 114, 118, 118, "…", 485, 485, 533, 533, 534, 534, 566, 566, 577, 577]}, "(0, 0, ζ)": {"ζ = 0": [0, 0, 0, 41, 49, 52, 53, 56, 56, 57, 58, 66, 68, 70, 76, 76, 76, "…", 537, 558, 563, 568, 572], "ζ = 1/4*": [18, 22, 35, 41, 45, 53, 54, 55, 55, 58, 60, 68, 69, 71, 71, "…", 537, 558, 562, 568, 571], "ζ = 1/2": [34, 34, 37, 37, 54, 54, 54, 54, 62, 62, 64, 64, 66, 66, 73, 73, 75, 75, 77, 77, 102, 102, 103, 103, 111, 111, 111, 111, 122, 122, "…", 497, 497, 514, 514, 532, 532, 560, 560, 569, 569]}}, "density_of_states": {"bin_width_cm-1": 40, "percent_of_modes": [1, 15, 11, 10, 8, 9, 10, 8, 4, 5, 4, 5, 4, 4, 3]}, "mean_frequency_cm-1": 246, "mean_frequency_by_element_cm-1": {"Rb": 63, "Fe": 245, "F": 277}, "debye_temperature_of_the_mean_frequency_K": 472, "widest_gap_cm-1": 0, "zero_point_energy_meV_per_atom": 45.8, "vibrational_free_energy_meV_per_atom": {"50 K": 45, "100 K": 42, "200 K": 26, "298 K": 1, "600 K": -115, "1000 K": -327}, "vibrational_entropy_J_per_K_mol_atoms": {"50 K": 3.4, "100 K": 9.5, "200 K": 20.2, "298 K": 28.3, "600 K": 44.4, "1000 K": 56.8}, "isochoric_heat_capacity_J_per_K_mol_atoms": {"50 K": 5.9, "100 K": 12.0, "200 K": 18.8, "298 K": 21.6, "600 K": 24.0, "1000 K": 24.6}, "isochoric_specific_heat_at_298_K_J_per_g_K": 0.624, "mean_on_site_force_constant_N_per_m": {"Rb": 24, "Fe": 266, "F": 110}, "rms_displacement_along_one_axis_at_298_K_Å": {"Rb": 0.164, "Fe": 0.093, "F": 0.13}, "rms_displacement_along_one_axis_at_0_K_Å": {"Rb": 0.059, "Fe": 0.044, "F": 0.068}, "rms_displacement_by_axis_at_298_K_Å": {"Rb": {"a": 0.168, "b": 0.179, "c": 0.144}, "Fe": {"a": 0.099, "b": 0.089, "c": 0.092}, "F": {"a": 0.135, "b": 0.129, "c": 0.127}}}, "ground_state": {"method": "r²SCAN+U", "program": "dft", "energy_above_hull_meV_per_atom": 0, "magnetic_order": "antiferromagnetic"}, "notes_on_the_results": {"notes": ["The optical frequencies at Γ are without the shift of the longitudinal modes, which takes none above the highest.", "The zone's boundary is listed only where a wave doubles the cell. The softest mode there has 47% of its kinetic energy on Rb, 28% on F and 25% on Fe, and moves the atoms mostly along a. Rb moves furthest.", "The spectrum has no gap wider than 6 cm⁻¹.", "The forces are those of its calculated antiferromagnetic order at 0 K."]}, "run_times": {"this_property": ["r²SCAN+U single point, 244 runs (spin-polarised): from 2.7 min (36 atoms, 128 k-points) to 21 min (72 atoms, 64 k-points) on 16 vCPUs, summing to 30 h.", "PBEsol+U single point, 4 runs (36 atoms, spin-polarised): from 22 s (24 k-points) to 67 s (96 k-points) on 16 vCPUs (AMD EPYC), summing to 2.9 min.", "PBEsol+U search for the lowest filling of the orbitals (36 atoms, 8 k-points, spin-polarised, light settings): 4.2 min on 4 vCPUs (Intel Xeon).", "PBEsol+U relaxation (36 atoms, 36 k-points, spin-polarised, 7 steps): 96 s on 16 vCPUs (AMD EPYC).", "PBEsol+U single point with band energies, 2 runs (36 atoms, 72 k-points, spin-polarised): 95 s (bands at 50 k-points) and 1.9 min (bands at 97 k-points) on 16 vCPUs (AMD EPYC).", "PBEsol+U DFPT permittivity and Born charges with their ground state (36 atoms, 54 k-points, 96-point k-mesh for the field's response in a reduced basis, spin-polarised): 14 min on 32 vCPUs (AMD EPYC).", "phonopy, phonon spectrum and thermal properties from given force constants (36 atoms): 8 s on 4 vCPUs (AMD EPYC).", "phonopy, phonon density of states from given force constants (36 atoms): 4 s on 4 vCPUs (AMD EPYC).", "phonopy, phonon dispersion from given force constants (36 atoms): 2 s on 4 vCPUs (AMD EPYC).", "Together these used 496 vCPU-hours."]}}